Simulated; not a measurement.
{"formula": "TiO2", "space_group": "C2/m", "property": "point defect", "of": {"defect": "interstitial Ti"}, "method": {"name": "r²SCAN supercell at one k-point, searched from several starting structures in PBEsol, corrected for its size, and set against HSE06's band edges", "program": "VASP 6.6.1, with our DFT code for the band edges and the permittivity, and pydefect 0.10.1 for the correction", "known_error": "This sort of defect wasn't checked systematically, but donors' levels deeper than 0.1 eV were 0.4 eV from measured ones on average, and anion vacancies' 0.6 eV; formation energies were 0.5 eV off for Schottky and Frenkel pairs, nearly all in halides, and a like calculation of neutral oxygen vacancies was 0.8 eV off."}, "notes": ["Charges from +5 to +2 were calculated, in a supercell of 96 atoms whose images lie 9.9 Å apart. There, at one mean-value k-point, away from Γ, VASP relaxed nine defect structures with PBEsol, and then, with r²SCAN, the best at each charge that the defect held. A relaxation stops, often at its first step in the second functional, once it is predicted to gain under 4 meV more in the first or 8 meV in the second, and that gain is counted. One that runs out of steps may have up to 50 meV left. The size correction (after Kumagai and Oba) uses a static permittivity of 26 to 32 by axis.", "Each charge's spin was chosen in PBEsol, at a k-point that splits degenerate levels, so a higher one may be the true one. Only its likeliest places were calculated, so a lower one may have been missed. Only the nearest neighbours are listed, so longer bonds may be left out. In such a compound of Ti, HSE06's gap may be too wide as well as too narrow, and the levels' depths err with it. The edges' error also passes into the formation energies of charged states, and of those with a shallow or localised carrier.", "The remaining notes are on the crystal's structure and ground state.", "In a wide-gap oxide of Ti, V, Nb, Ta, Mo or W, the gap in r²SCAN is typically 0 to 15% below the measured edge of absorption, by our tests."], "caution": "Some of these results are doubtful; see the notes after them.", "structure": {"cell": {"a": 12.187, "b": 3.733, "c": 6.561, "beta": 107.01}, "sites": [["Ti", "4i", 0.1007, 0, 0.2097], ["Ti", "4i", 0.1944, 0, 0.7827], ["O", "4i", 0.0583, 0, 0.8705], ["O", "4i", 0.133, 0, 0.5036], ["O", "4i", 0.264, 0, 0.1531], ["O", "4i", 0.3615, 0, 0.7942]], "relaxed_in": "r²SCAN", "starting_structure": "a calculated one from the Materials Project"}, "values": {"host_band_gap_eV": 4.38, "stable_charges": [4, 3, 2, 1], "further_charges_may_be_stable": true, "transition_levels": [{"charges": "+4/+3", "above_valence_band_eV": 2.93, "below_conduction_band_eV": 1.44}, {"charges": "+3/+2", "above_valence_band_eV": 3.46, "below_conduction_band_eV": 0.92}, {"charges": "+2/+1", "above_valence_band_eV": null, "below_conduction_band_eV": null}], "formation_energy_with_fermi_level_at_valence_band_top_eV": {"+4": -12.45, "+3": -9.52, "+2": -6.06, "+1": null}, "formation_energy_with_fermi_level_in_mid_gap_eV": -3.7, "growth_for_these_energies": {"favours_the_defect": "most", "chemical_potentials_from_elements_at_0_K_eV": {"Ti": -2.02}, "in_equilibrium_with": ["solid Ti₅O₉"]}, "opposite_growth": {"chemical_potentials_from_elements_at_0_K_eV": {"Ti": -7.77}, "in_equilibrium_with": ["O₂ gas at 1000 K and 1 bar"], "adds_to_formation_energy_eV": 5.75}, "unpaired_electrons": {"+4": 0, "+3": 1, "+2": 2}, "capture_of_a_carrier": {"charge_before": 3, "captures": "hole", "zero_phonon_line_eV": 2.93, "relaxation_energy_eV": 0.78, "mean_phonon_energy_meV": 72, "huang_rhys_factor": 10.7, "classical_barrier_to_nonradiative_capture_eV": 1.5, "emission_peak_if_radiative_eV": 2.16, "emission_width_at_300_K_eV": 0.59}}, "ground_state": {"method": "r²SCAN", "program": "our DFT code", "energy_above_hull_meV_per_atom": 0, "magnetic_order": "none"}, "notes_on_the_results": {"notes": ["Aligned by the mean electrostatic potential, HSE06's valence-band top lies 0.63 eV below r²SCAN's, and its conduction-band bottom 0.57 eV above r²SCAN's, whose gap is 3.18 eV with the supercell's settings. Unless it is said below, a deep level stays put while those edges move, so its depth changes by that edge's shift.", "The level (+2/+1) isn't given: a further electron may well be held like the one before it, but this method can't show how deeply. It isn't known whether the defect can turn negative.", "At a charge of +4, it has 6 O at 2.01 to 2.11 Å. At a charge of +3, with one unpaired electron and 71% of the atoms' spin on one Ti, it has 6 O at 2.08 to 2.20 Å. At a charge of +5, with one unpaired electron and 59% of the atoms' spin on one O, it has 6 O at 2.01 to 2.10 Å. At a charge of +2, with two unpaired electrons and 57% of the atoms' spin on one Ti, it has 5 O at 1.99 to 2.22 Å.", "From its element at 0 K, whatever else that would form, it costs 2.02 eV less.", "At a charge of +3 the defect can capture a hole from the valence-band top, which frees 2.93 eV. The atoms then move, by 1.2 amu^½ Å in mass-weighted distance, and give 0.78 eV to phonons, so the emission peaks at 2.16 eV. Of that relaxation, 0.33 eV is the correction for the cell's size, mostly for the ions' polarisation beyond it. The motion and its forces are only those within the cell. By the forces that set off that motion, the phonons' mean energy is 72 meV, and so the Huang–Rhys factor is 11. That makes the band 0.56 eV wide at half its height in the cold, and 0.59 eV at 300 K. The two states' parabolas cross 1.5 eV up, which is the classical barrier to capture without light. Any error in HSE06's gap passes into these energies. Stiff modes rule the phonons' mean energy, so the Huang–Rhys factor is a lower bound. The hole is taken from its band's edge, though by this method it first traps itself in this crystal, by 0.63 eV, which would lower the zero-phonon line by as much. In our tests in GaN, this method's emission peaks were 0.15 to 0.9 eV too low.", "Where Ti has a partly filled d or f shell, its levels are less sure, since r²SCAN misplaces such a shell. At a charge of +5 the correction for the cell's size is 1.9 eV. It takes the charge as a point, and hasn't been tested here at so high a charge, so what rests on that state is less sure than usual.", "At a charge of +5, but for the move of the valence-band top to HSE06's, holes are bound hardly more deeply than in the perfect crystal, if at all, and may lie on the host. So that charge isn't counted. Whether a charge more positive than +4 is stable isn't known, since that turns on an energy that this method can't give. Whether a charge more negative than +1 is stable isn't known, since that turns on an energy that this method can't give.", "These numbers aren't settled, and are only for information. With the Fermi level at the valence-band top, the formation energy came out at −13.07 eV at a charge of +5, −1.81 eV or less at +1 and 2.54 eV or less at 0. A bound isn't a run's energy, but that of the next charge with a weakly bound carrier added. Counted from the valence-band top, the runs put the level (+5/+4) at 0.62 eV.", "O₂ is taken as no richer than at 1000 K and 1 bar, and all else is at 0 K. With the Fermi level less than 3.17 eV above the valence-band top its energy is below zero, so it would form until it had pushed the Fermi level back.", "Another form of this crystal is 2 meV per atom lower, so this one may be unstable to a distortion that this supercell can't hold."]}, "run_times": {"this_property": ["Our DFT code, r²SCAN single point (12 atoms, 72 k-points): 7 s on 4 vCPUs (AMD EPYC).", "Our DFT code, HSE06 single point with band energies (12 atoms, 36 k-points, bands at 6 k-points): 52 s on 16 vCPUs (AMD EPYC).", "Our DFT code, r²SCAN single point with band energies (12 atoms, 135 k-points, bands at 4 k-points): 7 s on 4 vCPUs (AMD EPYC).", "Our DFT code, r²SCAN DFPT Γ-point phonons, permittivity and Born charges with their ground state (12 atoms, 72 k-points, further k-points of its own for the field's response): 17 s on 16 vCPUs (AMD EPYC).", "pydefect, finite-size charge corrections, 15 runs: 2 to 3 s each on 4 vCPUs, summing to 33 s.", "Its runs, timed or not, include those on the perfect crystal, and any on an element, but not those behind its hull of competing phases."]}}